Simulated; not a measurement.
{"series": "Capture at the levels of Li_Ga–Ti_Ga in β-Ga₂O₃", "what_changes": "the charge", "about": "These values are gathered from the members' own records, and the series may have further members that aren't given here. A pair of members is compared in the methods that have both. The methods disagree on it if two put it in opposite orders, each by more than any stated margin, and it's otherwise too close to tell if one is within that margin. Signs are counted likewise. A percentage is null where the mean size is within the margin. Agreement between methods doesn't show that they're right.", "quantities": [{"quantity": "the level above the valence band, in eV", "methods_and_checks": ["DFT, in supercells of 120 to 224 sites, with the screened hybrid HSE06, r²SCAN with 1/ε∞ of exact exchange (DD-r²SCAN), the middle-range hybrid HISS and plain r²SCAN. Each has its own band edges and its own curves, along the line between the two charges' minima. A small v is a vacancy. HSE06's levels passed their lab check, missing 55 measured ones, mostly in Si, Ge and GaN, by 0.13 eV on average (10% of the gap), while HISS's and r²SCAN's failed it. HSE06's differences within a host missed by 0.14 eV, nearly their own mean size, its only three in oxides were about 0.4 eV too shallow, and no gate oxide or silicon nitride was checked."], "members": [{"member": "(+1/0)", "note": "It lies on site 1 of Ga's 2 kinds (4 O at a mean 1.84 Å in the crystal) and site 2 of Ga's 2 kinds (6 O at a mean 2.00 Å in the crystal). Its own record has further notes.", "HSE06": 1.01, "DD-r²SCAN": 1.79, "HISS": 1.61, "r²SCAN": 0.27}, {"member": "(0/-1)", "note": "It lies on site 2 of Ga's 2 kinds (6 O at a mean 2.00 Å in the crystal) and site 2 of Ga's 2 kinds (6 O at a mean 2.00 Å in the crystal). Its own record has further notes.", "HSE06": 1.17, "DD-r²SCAN": 1.99, "HISS": 1.82, "r²SCAN": 0.43}], "agreement": {"margin": 0.03, "all methods": {"on_each_member's_sign": {"agree": 2, "disagree": 0}, "on_each_pair's_order": {"disagree": 0}}, "DD-r²SCAN against HSE06": {"on_each_member's_sign": {"agree": 2, "disagree": 0}, "on_each_pair's_order": {"disagree": 0}, "mean_absolute_difference_as_percent_of_the_mean_size": 73.4, "mean_absolute_difference_in_changes_between_members_as_percent_of_their_mean_size": 25.0}, "HISS against HSE06": {"on_each_member's_sign": {"agree": 2, "disagree": 0}, "on_each_pair's_order": {"disagree": 0}, "mean_difference": 0.625, "mean_absolute_difference_as_percent_of_the_mean_size": 57.3, "mean_absolute_difference_in_changes_between_members_as_percent_of_their_mean_size": 31.3}, "r²SCAN against HSE06": {"on_each_member's_sign": {"agree": 2, "disagree": 0}, "on_each_pair's_order": {"disagree": 0}, "mean_difference": -0.74, "mean_absolute_difference_as_percent_of_the_mean_size": 67.9, "mean_absolute_difference_in_changes_between_members_as_percent_of_their_mean_size": 0.0}}}, {"quantity": "the mean of the two charges' relaxation energies, in eV", "methods_and_checks": ["DFT, in supercells of 120 to 224 sites, with the screened hybrid HSE06, r²SCAN with 1/ε∞ of exact exchange (DD-r²SCAN), the middle-range hybrid HISS and plain r²SCAN. Each has its own band edges and its own curves, along the line between the two charges' minima. A small v is a vacancy. These missed their lab check: 20 in HSE06, mostly in GaN, were too large by 0.17 eV on average (53% of their mean), as an offset and not a factor, though changes within a host were good to 28%."], "members": [{"member": "(+1/0)", "note": "It lies on site 1 of Ga's 2 kinds (4 O at a mean 1.84 Å in the crystal) and site 2 of Ga's 2 kinds (6 O at a mean 2.00 Å in the crystal). Its own record has further notes. r²SCAN's rests on an extended curve.", "HSE06": 1.22, "DD-r²SCAN": 1.4, "HISS": 1.46, "r²SCAN": 0.82}, {"member": "(0/-1)", "note": "It lies on site 2 of Ga's 2 kinds (6 O at a mean 2.00 Å in the crystal) and site 2 of Ga's 2 kinds (6 O at a mean 2.00 Å in the crystal). Its own record has further notes. r²SCAN's rests on an extended curve.", "HSE06": 1.18, "DD-r²SCAN": 1.4, "HISS": 1.48, "r²SCAN": 0.62}], "agreement": {"margin": 0.03, "all methods": {"on_each_member's_sign": {"agree": 2, "disagree": 0}, "on_each_pair's_order": {"agree": 0, "disagree": 0}}, "DD-r²SCAN against HSE06": {"on_each_member's_sign": {"agree": 2, "disagree": 0}, "on_each_pair's_order": {"agree": 0, "disagree": 0}, "mean_difference": 0.2, "mean_absolute_difference_as_percent_of_the_mean_size": 16.7, "mean_absolute_difference_in_changes_between_members_as_percent_of_their_mean_size": 100.0}, "HISS against HSE06": {"on_each_member's_sign": {"agree": 2, "disagree": 0}, "on_each_pair's_order": {"agree": 0, "disagree": 0}, "mean_difference": 0.27, "mean_absolute_difference_as_percent_of_the_mean_size": 22.5, "mean_absolute_difference_in_changes_between_members_as_percent_of_their_mean_size": 150.0}, "r²SCAN against HSE06": {"on_each_member's_sign": {"agree": 2, "disagree": 0}, "on_each_pair's_order": {"disagree": 0}, "mean_difference": -0.48, "mean_absolute_difference_as_percent_of_the_mean_size": 40.0, "mean_absolute_difference_in_changes_between_members_as_percent_of_their_mean_size": 400.0}}}, {"quantity": "the classical barrier to capturing an electron, in eV, where the level is in the gap and the curves give one under 2.5", "methods_and_checks": ["DFT, in supercells of 120 to 224 sites, with the screened hybrid HSE06, r²SCAN with 1/ε∞ of exact exchange (DD-r²SCAN), the middle-range hybrid HISS and plain r²SCAN. Each has its own band edges and its own curves, along the line between the two charges' minima. A small v is a vacancy. These missed their lab check: half of 16 in HSE06 were 0.12 to 2.3 eV where the measured activation energy is under 0.09, so a high one doesn't show that the real capture is slow."], "members": [{"member": "(+1/0)", "note": "It lies on site 1 of Ga's 2 kinds (4 O at a mean 1.84 Å in the crystal) and site 2 of Ga's 2 kinds (6 O at a mean 2.00 Å in the crystal). Its own record has further notes. HSE06's, DD-r²SCAN's and HISS's rest on an extended curve."}, {"member": "(0/-1)", "note": "It lies on site 2 of Ga's 2 kinds (6 O at a mean 2.00 Å in the crystal) and site 2 of Ga's 2 kinds (6 O at a mean 2.00 Å in the crystal). Its own record has further notes."}]}, {"quantity": "the classical barrier to capturing a hole, in eV, where the level is in the gap and the curves give one under 2.5", "methods_and_checks": ["DFT, in supercells of 120 to 224 sites, with the screened hybrid HSE06, r²SCAN with 1/ε∞ of exact exchange (DD-r²SCAN), the middle-range hybrid HISS and plain r²SCAN. Each has its own band edges and its own curves, along the line between the two charges' minima. A small v is a vacancy. These missed their lab check: half of 16 in HSE06 were 0.12 to 2.3 eV where the measured activation energy is under 0.09, so a high one doesn't show that the real capture is slow."], "members": [{"member": "(+1/0)", "note": "It lies on site 1 of Ga's 2 kinds (4 O at a mean 1.84 Å in the crystal) and site 2 of Ga's 2 kinds (6 O at a mean 2.00 Å in the crystal). Its own record has further notes. DD-r²SCAN's, HISS's and r²SCAN's rest on an extended curve.", "HSE06": 0.01, "DD-r²SCAN": 0.05, "HISS": 0.01}, {"member": "(0/-1)", "note": "It lies on site 2 of Ga's 2 kinds (6 O at a mean 2.00 Å in the crystal) and site 2 of Ga's 2 kinds (6 O at a mean 2.00 Å in the crystal). Its own record has further notes. HSE06's, DD-r²SCAN's, HISS's and r²SCAN's rest on an extended curve.", "HSE06": 0.0, "HISS": 0.04, "r²SCAN": 0.0}]}]}